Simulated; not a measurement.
{"formula": "LuPtSb", "space_group": "F-43m", "property": "refractive index and optical absorption", "method": {"name": "r²SCAN by independent particles, moved to HSE06's gap, without excitons, local fields, phonons or spin–orbit coupling", "program": "dft"}, "notes": ["Optical spectrum by independent particles, in the DFT code with r²SCAN, without excitons, local fields, phonons or spin–orbit coupling. Every transition is moved up by 0.29 eV, which makes the least direct gap 0.42 eV, as in HSE06. That is also its band gap.", "The remaining notes are on the crystal's structure and ground state.", "With spin–orbit coupling a gap in r²SCAN is usually too narrow, so it needn't be nearer the real one than the gap without."], "caution": "Some of these results are doubtful; see the notes after them.", "values": {"refractive_index_at_589_nm": null, "onset_of_direct_absorption_at_1_per_μm_eV": null}, "structure": {"cell": {"a": 6.494}, "sites": [["Lu", "4a", 0, 0, 0], ["Pt", "4c", 0.25, 0.25, 0.25], ["Sb", "4b", 0.5, 0.5, 0.5]], "relaxed_in": "r²SCAN", "starting_structure": "a calculated one from the Materials Project"}, "ground_state": {"method": "r²SCAN", "program": "dft", "energy_above_hull_meV_per_atom": 0, "magnetic_order": "none"}, "notes_on_the_results": {"notes": ["The unshifted direct gap is under 0.15 eV. The dipoles grow as one over that gap, and a shift doesn't shrink them, so the absorption near the edge can be far too high. So none of the figures in these notes is given as a value.", "The transition across r²SCAN's least direct gap, at Γ, is allowed: its Kane energy 2|p|²/m is 7.75 eV, as a mean over polarisations. That is summed over the 3 transitions within about 0.03 eV of the lowest.", "Averaged over polarisations, absorption reaches 1 per μm (10⁴ cm⁻¹) at 0.48 eV, which is 0.06 eV above the band gap of 0.42 eV, and 10 per μm at 1.39 eV. At 589 nm (2.10 eV) it is 26 per μm.", "Up to 7 eV, the mean ε₂ has peaks of 21 at 3.2 eV, 17 at 4.9 eV and 13 at 6.7 eV.", "With the ions held, the mean permittivity is 17.84 in the static limit, for a long-wave index of 4.22. At 589 nm the refractive index is 4.56. That photon's energy lies above the direct gap, so the index there is the real part of a complex one, and can change fast with the wavelength. The index doesn't rise from 656 nm to 486, where it is 4.43 and 4.40, so it has no Abbe number.", "Sunlight (AM1.5G) offers 66.8 mA/cm² above the band gap of 0.42 eV, of which a film 500 nm thick on a mirror, with no reflection at its front, absorbs 65.2. With only the radiative loss of a perfect absorber with that gap, the film's efficiency would be 10.3%.", "The shift exceeds the gap that it corrects, so the strength of the absorption near the edge is uncertain.", "The remaining notes are on the crystal's structure and ground state.", "Without spin–orbit coupling, a narrow gap in r²SCAN of a compound of Sb, Te, Hg or Tl can be too wide as well as too narrow."], "on_the_method": {"known_error": "Our tests don't cover a spectrum that fails its checks."}}, "run_times": {"this_property": ["HSE06 single point (3 atoms, 6×6×6 k-mesh): 8 s on 16 vCPUs (AMD EPYC).", "HSE06 single point with band energies (3 atoms, 6×6×6 k-mesh, bands at 2 k-points): 16 s on 16 vCPUs (AMD EPYC).", "r²SCAN single point with independent-particle optics, 2 runs (3 atoms, 8×8×8 k-mesh): 8 s (1 k-point for the optics, 15 empty bands) and 60 s (24 empty bands) on 4 vCPUs (AMD EPYC).", "Together these used 11 vCPU-minutes."]}}